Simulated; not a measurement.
{"formula": "HfPo2", "space_group": "P-3m1", "property": "band gap", "method": {"name": "HSE06, without phonons or spin–orbit coupling, but for the values that name the coupling", "program": "dft", "known_error": "In our tests HSE06 closed several narrow gaps, of up to 0.3 eV, and an optical one of 0.75 eV. A zero can also be false where the real crystal has a lower symmetry."}, "notes": ["The calculation keeps the crystal's symmetry, so it could miss a gap that needs orbitals or charges to order, or atoms to pair.", "The remaining notes are on the crystal's structure and ground state.", "Rough estimates, from structures that learned potentials relaxed, put some other structures of this formula higher, and DFT didn't calculate them.", "Nearly all the compounds of Po from which the hull is built are copies of like elements' compounds, so a missing competing phase is likelier than usual."], "structure": {"cell": {"a": 4.045, "c": 7.011}, "sites": [["Hf", "1a", 0, 0, 0], ["Po", "2d", "1/3", "2/3", 0.2622]], "relaxed_in": "r²SCAN+rVV10", "starting_structure": "a guess, made by putting other elements into another crystal's structure, with its cell estimated from like compounds, by learned potentials and a fit to DFT's volumes"}, "values": {"band_gap_eV": 0.0, "band_gap_with_spin_orbit_eV": 0.0}, "ground_state": {"method": "r²SCAN+rVV10", "program": "dft", "energy_above_hull_meV_per_atom": 0, "band_gap_eV": 0.0, "band_gap_with_spin_orbit_eV": 0.0, "magnetic_order": "none"}, "notes_on_the_results": {"notes": ["The valence and conduction bands overlap, by at least 0.49 eV.", "When HSE06 is made self-consistent with spin–orbit coupling, any gap is still under 0.05 eV.", "The remaining notes are on the crystal's structure and ground state.", "Spin–orbit coupling takes the ground state's density of states at the Fermi level from 0.27 to 0.41 per eV per atom."]}, "run_times": {"this_property": ["HSE06 single point with band energies (3 atoms, 196 k-points, bands at 2 k-points): 81 s on 16 vCPUs (Intel Xeon).", "HSE06+SOC single point with band energies (3 atoms, 196 k-points, bands at 1 k-point): 3.2 min on 16 vCPUs (Intel Xeon).", "Together these used 72 vCPU-minutes."]}}